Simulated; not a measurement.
{"formula": "Ba2RhO3F", "space_group": "P4/nmm", "property": "lattice thermal conductivity", "of": {"temperature_K": 600}, "method": {"name": "the phonons' Boltzmann equation with three-phonon, four-phonon and isotope scattering but none by electrons, and wave-like tunnelling between branches, on forces from r²SCAN", "program": "The DFT code, phono3py 4.13 and FourPhonon 1.3, with our own scripts for the force constants", "known_error": "In our tests near 300 K, some in PBEsol, crystals that were too anharmonic for this method or had imaginary modes came out at 0.3 to 4 times the measured value."}, "notes": ["The crystal is taken as perfectly ordered, and any mixing of its elements on one kind of site, as in a solid solution, would usually lower the conductivity, and greatly if their masses differ widely.", "In r²SCAN the crystal has no gap, or one of under 0.1 eV. Heat that electrons carry, which is most of a good metal's, is left out, and so is their scattering of phonons. In our test, InAs, InSb and black phosphorus, whose calculated gaps are under 0.1 eV, came within 13% of their measured conductivities. Cu, TiC and θ-TaN came within 15% of the lattice's part in published calculations that have that scattering, but W was 4 times as high. Al was about 2 to 3.5 times as high as published even without it. TiN, HfN, TaC and NbC, which were checked for their high values, were 4 to 9 times as high as published lattice parts.", "An element's sites are numbered in the order in which the structure lists them.", "The supercells' electrons are smeared by 0.2 eV, which weakens any anomaly that comes from the Fermi surface.", "Wavevectors q are in the reciprocal axes of the conventional cell."], "caution": "Some of these results are doubtful; see the notes after them.", "structure": {"origin_choice": 2, "cell": {"a": 4.052, "c": 13.689}, "sites": [["Ba", "2c", 0.25, 0.25, 0.1063], ["Ba", "2c", 0.25, 0.25, 0.3777], ["Rh", "2c", 0.25, 0.25, 0.7696], ["O", "2c", 0.25, 0.25, 0.9141], ["O", "4f", 0.75, 0.25, 0.2531], ["F", "2c", 0.25, 0.25, 0.58]], "relaxed_in": "r²SCAN", "starting_structure": "a calculated one from the Open Quantum Materials Database"}, "values": {"conductivity_W_per_m_K": null}, "ground_state": {"method": "r²SCAN", "program": "dft", "energy_above_hull_meV_per_atom": 58, "magnetic_order": "none"}, "notes_on_the_results": {"notes": ["The conductivity isn't settled, since at 600 K the calculated widths of its phonons are on average 8.4% of their frequencies, and we trust this perturbation theory only up to 8%. Without four-phonon scattering, whose calculated rates are unsure once they are so high, the mean width would be 5.0%. The fitted force constants give no imaginary phonon.", "The solution itself came to 1.55 W/(m K), as a mean over directions. That and the figures below may be far off, and count as no values. In our tests, crystals that were too anharmonic mostly came out at 0.4 to 0.9 times their measured conductivities, but CuI at 4 times. The force constants were fitted to the forces in 72 randomly displaced supercells, without the long-range forces of Born charges, which need a gap.", "By direction, the solution came to 1.98 W/(m K) in the plane of a and b, and 0.70 along c.", "The heat capacity is 2.48 MJ/(m³ K). In displacements as large as classical thermal motion's, the cubic forces are 28% of the harmonic ones. The strongest bonds set that figure, which says little of a loosely held atom. Over all the modes, most of which carry little heat, the phonons' widths are on average 8.4% of their frequencies, and would be 5.0% without four-phonon scattering. Four-phonon collisions make 22% of the scattering of those that carry the heat.", "Half of the heat is carried by phonons below 55 cm⁻¹, and nine tenths below 411, in a spectrum that reaches 605 and whose widest gap runs from 438 to 486. Half is carried by free paths of over 7.0 nm, in modes that hold 1.3% of the heat capacity. Half is carried by phonons that are faster than 2.3 km/s, and half by those that live longer than 2.7 ps. These medians follow whichever modes still carry the heat, so more scattering can raise them. Those figures are of the mean over directions. In the worst one, half of the heat is carried by modes that hold 0.18% of the heat capacity, and the carriers' velocities have a median component that way of 1.3 km/s, and their lifetimes a median of 4.8 ps. In the best, those are 0.95%, 2.0 km/s and 2.2 ps.", "By frequency, in steps of 100 cm⁻¹ from zero, the shares of the heat are 74, 10, 3, 3, 0 and 10%. By branch, counted from the lowest at each wavevector, the first 6 carry 22, 14, 15, 7, 8 and 3%, and the other 36 together 31%.", "These are the 8 modes with the largest shares of the heat on this mesh of 507 wavevectors, each with its number of equivalent wavevectors, its frequency, speed and lifetime, and their joint share: branch 1 at q = (1/13, 0, 0), ×4, 14 cm⁻¹, 2.2 km/s, 61 ps, 5.9%; branch 3 at q = (1/13, 0, 0), ×4, 35 cm⁻¹, 5.3 km/s, 11 ps, 5.8%; branch 5 at q = (1/13, 0, 1/3), ×8, 49 cm⁻¹, 3.7 km/s, 4.9 ps, 2.7%; branch 1 at q = (1/13, 0, 1/3), ×8, 22 cm⁻¹, 2.3 km/s, 12 ps, 2.5%; branch 3 at q = (1/13, 1/13, 0), ×4, 46 cm⁻¹, 4.9 km/s, 4.9 ps, 2.0%; branch 1 at q = (1/13, 1/13, 0), ×4, 19 cm⁻¹, 2.2 km/s, 23 ps, 1.9%; branch 5 at q = (1/13, 1/13, 1/3), ×8, 56 cm⁻¹, 3.9 km/s, 3.6 ps, 1.9%; branch 2 at q = (2/13, 1/13, 1/3), ×16, 43 cm⁻¹, 2.5 km/s, 5.0 ps, 1.8%. The modes nearest Γ also stand for the longer waves that the mesh misses, so their shares, and those of the lowest frequencies, depend on the mesh. The four-phonon rates are sampled at random, so the lifetime and share of a mode that is scattered mostly that way can be far off.", "It would be 28% higher without four-phonon scattering, the same with one isotope of each element, and 2% lower by relaxation times, which treat every collision as resisting the flow. Tunnelling between modes gives 20% of it, or 0.31 W/(m K), which is left out of the shares of the heat above. Our own correction for the longest sound waves, which phono3py's mesh samples poorly, gives 9% of the conductivity. In grains of 100 nm, whose walls scatter every phonon, it is 1.36 W/(m K), or 88% as much. That includes 0.31 W/(m K) of tunnelling, which was calculated again with the walls' scattering added to the modes' widths. Of the heat in those grains, tunnelling aside, half is carried below 65 cm⁻¹ and nine tenths below 505, and the lowest three branches carry 45%. With tunnelling, the conductivity within such a grain is 1.74 W/(m K) along a, 1.74 along b and 0.61 along c. Tunnelling isn't calculated again for the mean values without four-phonon scattering and with one isotope of each element, but is held at 0.31 W/(m K).", "By the fitted force constants, the lowest optical mode at Γ is 40 cm⁻¹, moving the atoms mostly perpendicular to c, with 61% of its kinetic energy on Ba (42% on Ba2 and 19% on Ba1), 25% on Rh and 10% on O; and the lowest mode of the waves that double the cell, at Z, is 18 cm⁻¹, moving the atoms mostly perpendicular to c, with 62% of its kinetic energy on Ba (39% on Ba1 and 23% on Ba2), 24% on Rh and 12% on O. Under 40 cm⁻¹ the fit can be off by tens of cm⁻¹, and can hide a weak instability. A mode can be low because its atoms are heavy, so these shares needn't show which atom is held most loosely.", "At 600 K its phonons are strongly damped. Heat then also shifts their frequencies, which is left out, and can change the value by a third or more.", "A separate calculation of its harmonic spectrum, by frozen waves, found no imaginary mode at its own wavevectors.", "The remaining notes are on the crystal's structure and ground state.", "In r²SCAN, a gap as narrow as this crystal's is often half the real one, or less."]}, "run_times": {"this_property": ["Drawing of randomly displaced supercells: 1 s on 4 vCPUs (AMD EPYC).", "r²SCAN single point, 76 runs: from 11 s (42 atoms, 24 k-points) to 83 s (70 atoms, 48 k-points) on 16 vCPUs, summing to 50 min.", "phono3py and FourPhonon, phonon Boltzmann transport with three-phonon scattering and randomly sampled four-phonon processes, after a fit of force constants to given forces (14 atoms, 507 three-phonon q-points): 2.6 min on 16 vCPUs (AMD EPYC).", "Together these used 14 vCPU-hours."]}}